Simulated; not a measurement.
{"formula": "K3Ag3As2", "space_group": "R-3m", "property": "point defect", "of": {"defect": "Gd on Ag's site"}, "method": {"name": "r²SCAN+rVV10 supercell at one k-point, searched from several starting structures in PBEsol, corrected for its size, and set against HSE06's band edges, with the 4f electrons of Gd held in the core, as many as Gd³⁺ has", "program": "VASP 6.6.1, with our DFT code for the band edges and the permittivity, and pydefect 0.10.1 for the correction", "known_error": "This sort of defect wasn't checked systematically, but donors' levels deeper than 0.1 eV were 0.4 eV from measured ones on average, and anion vacancies' 0.6 eV; any level at which the 4f shell of Gd gains or loses an electron is missing, and so is any charge that needs one; formation energies were 0.5 eV off for Schottky and Frenkel pairs, nearly all in halides, and a like calculation of neutral oxygen vacancies was 0.8 eV off."}, "notes": ["Charges from +2 to −2 were calculated, in a supercell of 48 atoms whose images lie 11.5 Å apart. There, at one mean-value k-point, away from Γ, VASP relaxed 20 defect structures with PBEsol, and then, with r²SCAN+rVV10, the best at each charge that the defect held. A relaxation stops, often at its first step in the second functional, once it is predicted to gain under 4 meV more in the first or 8 meV in the second, and that gain is counted. One that runs out of steps may have up to 50 meV left. The size correction (after Kumagai and Oba) uses a static permittivity of 11.6 to 11.9 by axis.", "Each charge's spin was chosen at a k-point that splits degenerate levels, and in PBEsol unless another came close there, so a higher one may be the true one. Only the nearest neighbours are listed, so longer bonds may be left out.", "The remaining notes are on the crystal's structure and ground state.", "The gap in r²SCAN+rVV10 is typically 20 to 30% too narrow, by our tests."], "caution": "Some of these results are doubtful; see the notes after them.", "structure": {"cell": {"a": 5.909, "c": 21.313}, "sites": [["K", "3a", 0, 0, 0], ["K", "6c", 0, 0, 0.4089], ["Ag", "9d", 0.5, 0, 0.5], ["As", "6c", 0, 0, 0.2557]], "relaxed_in": "r²SCAN+rVV10", "starting_structure": "a measured one from the Crystallography Open Database"}, "values": {"host_band_gap_eV": 1.64, "stable_charges": [2, 1, 0], "transition_levels": [{"charges": "+2/+1", "above_valence_band_eV": 0.32, "below_conduction_band_eV": 1.31}, {"charges": "+1/0", "above_valence_band_eV": 1.14, "below_conduction_band_eV": 0.5}], "formation_energy_with_fermi_level_at_valence_band_top_eV": {"+2": 2.12, "+1": 2.44, "0": 3.58, "-1": 5.44}, "formation_energy_with_fermi_level_in_mid_gap_eV": 3.26, "growth_for_these_energies": {"favours_the_defect": "most", "chemical_potentials_from_elements_at_0_K_eV": {"Gd": -2.6, "Ag": 0.0}, "in_equilibrium_with": ["elemental Ag", "solid K₂AgAs from the Materials Project", "solid GdAs from the Materials Project"]}, "unpaired_electrons_outside_4f_shells": {"+2": 0, "+1": 1, "0": null}, "capture_of_a_carrier": {"charge_before": 0, "captures": "hole", "zero_phonon_line_eV": 1.14, "relaxation_energy_eV": 0.14, "mean_phonon_energy_meV": null, "huang_rhys_factor": null, "classical_barrier_to_nonradiative_capture_eV": null, "emission_peak_if_radiative_eV": 1.0, "emission_width_at_300_K_eV": 0.2}}, "ground_state": {"method": "r²SCAN+rVV10", "program": "our DFT code", "energy_above_hull_meV_per_atom": 0, "magnetic_order": "none"}, "notes_on_the_results": {"notes": ["Aligned by the mean electrostatic potential, HSE06's valence-band top lies 0.26 eV below r²SCAN+rVV10's, and its conduction-band bottom 0.10 eV above r²SCAN+rVV10's, whose gap is 1.28 eV with the supercell's settings. Unless it is said below, a deep level stays put while those edges move, so its depth changes by that edge's shift.", "No negative state was found to be stable in the gap (though the crossing (0/−1) lies only 0.22 eV inside the conduction band).", "At a charge of +2, it has 2 As at 2.76 Å and 4 Ag at 2.94 to 2.98 Å, where Ag had 2 As at 2.55 Å and 4 Ag at 2.95 Å. At a charge of +1, with one unpaired electron and 58% of the atoms' spin on one Gd, it has 2 As at 2.79 Å and 4 Ag at 2.97 Å, where Ag had 2 As at 2.55 Å and 4 Ag at 2.95 Å. At a charge of 0, it has 2 As at 2.77 Å and 4 Ag at 2.98 Å, where Ag had 2 As at 2.55 Å and 4 Ag at 2.95 Å.", "At a charge of 0 the defect can capture a hole from the valence-band top, which frees 1.14 eV. The atoms then move, by 2.9 amu^½ Å in mass-weighted distance, and give 0.14 eV to phonons, so the emission peaks at 1.00 eV. Of that relaxation, 0.08 eV is the correction for the cell's size, mostly for the ions' polarisation beyond it. The motion and its forces are only those within the cell. They relax too little within the cell for the phonons' energy to be told from noise, but by a classical estimate the band is 0.20 eV wide at half its height at 300 K. As it came, that energy is 13 meV, for a Huang–Rhys factor of 10.1, which is only for information. The two states' parabolas cross 1.8 eV up, which is the classical barrier to capture without light. Any error in HSE06's gap passes into these energies. This isn't the light of a transition within Gd's own d or f shells, which wasn't calculated. With so little relaxation the barrier can't be told from noise either. In our tests in GaN, this method's emission peaks were 0.15 to 0.9 eV too low.", "The spin isn't settled, since with two unpaired electrons the charge of 0 lies only about 0.15 eV higher than with none. The 4f electrons of Gd are held in the core, so any band edge, level or trapping that they would bring is left out.", "With the Fermi level at the valence-band top, the formation energy is 7.89 eV at a charge of −2. By these runs that charge is never stable, and in a larger cell the defect may not keep it."]}, "run_times": {"this_property": ["Our DFT code, r²SCAN single point, 2 runs (8 atoms): 6 s (50 k-points) and 6 s (196 k-points) on 4 vCPUs (AMD EPYC).", "Our DFT code, r²SCAN single point with band energies, 2 runs (8 atoms, 50 k-points): 4 s (bands at 12 k-points) and 7 s (bands at 48 k-points) on 4 vCPUs (AMD EPYC).", "Our DFT code, HSE06 single point with band energies (8 atoms, 108 k-points, bands at 2 k-points): 78 s on 16 vCPUs (AMD EPYC).", "Our DFT code, r²SCAN single point with band energies (8 atoms, 108 k-points, bands at 4 k-points): 8 s on 4 vCPUs (AMD EPYC).", "Our DFT code, r²SCAN DFPT Γ-point phonons, permittivity and Born charges with their ground state (8 atoms, 128 k-points, further k-points of its own for the field's response): 62 s on 16 vCPUs (AMD EPYC).", "pydefect, finite-size charge corrections, 21 runs: 2 to 3 s each on 4 vCPUs, summing to 48 s.", "Its runs, timed or not, include those on the perfect crystal, and any on an element, but not those behind its hull of competing phases."]}}